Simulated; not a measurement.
{"formula": "Ca2NiZn4Ga3", "space_group": "P-4m2", "property": "optical response and colour of a metal", "method": {"name": "r²SCAN", "program": "dft", "known_error": "In our tests on 21 metals, its reflectance near 633 nm missed the measured one by 4 percentage points in the median, but by 19 to 28 in copper, TiN and AuAl₂, and in an earlier test by 38 in VN."}, "notes": ["The spectrum is that of independent particles, without local fields or spin–orbit coupling. The free electrons' damping isn't calculated, but taken as 0.1 eV. The transitions between bands are smeared by 0.1 eV, and their lifetimes, which would smooth peaks and dips, are left out.", "A reflectance is a flat surface's at normal incidence, and the colour is that of its mirror reflection in daylight. They and ε are means over polarisations. The film is free-standing and has that mean ε, and the sunlight is AM1.5G. The sphere is far smaller than the wavelength, and a value for a range is a mean over photon energy.", "The lowest plasmon is taken as the first energy at which ε₁ rises through zero with an ε₂ under 2, or under 5 if that zero is sharp. The strongest peak of energy loss can lie far higher. Over 8 eV ε₁ often grazes zero, so the plasmon can be many eV wide, and another zero could have counted. Its energy hasn't been tested against measurement."], "values": {"unscreened_plasma_energy_of_free_electrons_eV": 5.15, "least_unscreened_plasma_energy_over_polarisations_eV": 3.86, "polarisation_of_plasmon_and_onset": "across c", "lowest_plasmon_eV": 12.89, "interband_onset_eV": null, "reflectance_percent": {"450 nm": 58, "550 nm": 60, "633 nm": 59, "650 nm": 61}, "permittivity_at_633_nm": {"ε1": -6.8, "ε2": 15}, "interband_ε2": {"0.5 eV": 77, "0.75 eV": 51, "1 eV": 35, "1.25 eV": 24, "1.5 eV": 23, "2 eV": 15, "3 eV": 9.6, "5 eV": 6.7}, "plasmonic_quality_−ε1/ε2_at_633_nm": 0.45, "colour_CIELAB": {"L*": 81, "a*": -2, "b*": 2, "C*": 2}, "sunlight_absorbed_by_an_opaque_piece_percent": 33, "daylight_through_a_10_nm_film_percent": 27, "width_of_hyperbolic_range_eV": 0.0, "absorption_of_a_small_sphere_in_water_um2_per_um3": {"400 to 700 nm": 20, "700 to 1350 nm": 4.9}, "mean_interband_ε2_from_800_to_2500_nm": 40}, "structure": {"cell": {"a": 4.162, "c": 10.474}, "sites": [["Ca", "2g", 0, 0.5, 0.2436], ["Ni", "1a", 0, 0, 0], ["Zn", "1c", 0.5, 0.5, 0.5], ["Zn", "1d", 0, 0, 0.5], ["Zn", "2g", 0, 0.5, 0.8759], ["Ga", "1b", 0.5, 0.5, 0], ["Ga", "2g", 0, 0.5, 0.6398]], "relaxed_in": "r²SCAN", "starting_structure": "a calculated one from the Alexandria database"}, "ground_state": {"method": "r²SCAN", "program": "dft", "energy_above_hull_meV_per_atom": 93, "magnetic_order": "none"}, "notes_on_the_results": {"notes": ["The free electrons' plasma energy is 5.15 eV (5.7 across c and 3.9 along c). The plasmon is given for light polarised across c, where the crystal conducts best. With the transitions between bands, the lowest plasmon lies at 12.89 eV, where that polarisation's ε₁ rises through zero and ε₂, with the free electrons' part, is 0.46.", "For light polarised across c, the ε₂ of the transitions between bands is already over 1 at 0.3 eV, the lowest energy that is looked at, so no onset is given. A clear window, in which it stays under 1 just above the plasmon, is looked for only where the plasmon lies under 5 eV.", "At 633 nm, by axis, ε is −3.9 + 15i across c and −13 + 16i along c. Depending on the polarisation, it reflects 55% across c and 69% along c, a contrast of 14 points.", "The absorption of a small sphere of it in water has no strong, clear peak between 0.5 and 5 eV, but rises to 79 μm² per μm³ by 5 eV. The sphere's plasmon needs ε₁ near −3.5 and a small ε₂.", "From 0.42 eV to 0.48 eV, ε₁ is negative for one polarisation and positive for another. But to count as hyperbolic it has to be larger in size than ε₂ in both, and no such range is 0.05 eV wide. Within that stretch it comes nearest at 0.44 eV, where ε is −155 + 84i across c and 1.3 + 157i along c."]}, "run_times": {"this_property": ["r²SCAN single point with independent-particle optics (10 atoms, 384 k-points, 192-point k-mesh for the optics, 135 bands, k·p interpolation between the k-points): 2.1 min on 4 vCPUs (Intel Xeon)."]}}